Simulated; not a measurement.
{"formula": "Nb9WO25", "space_group": "C2", "property": "plasma frequency and Fermi velocity", "method": {"name": "r²SCAN+U (U = 3 eV on W)", "program": "The DFT code and BoltzTraP2 26.3.1", "known_error": "In our tests on 28 metals, its plasma frequencies missed the measured ones by 13% in the median and were mostly too high, most of all in the magnets Fe and FeSn, at 1.7 and 2.6 times the measured."}, "notes": ["BoltzTraP2 interpolated the bands from 943 irreducible k-points. The sums over the Fermi surface are at 300 K, without spin–orbit coupling. The plasma frequency is Drude's, unscreened. All electrons are taken to have one mean free path λ, which isn't calculated. Correlations that make electrons heavier are left out.", "These figures depend on the U, and this method can leave a real Mott insulator metallic.", "These are the figures of the magnetic order that is given, and can change much with that order.", "The remaining notes are on the crystal's structure and ground state.", "r²SCAN+U can choose the wrong magnetic order, or give one to a crystal that really has none."], "caution": "The crystal's structure or ground state is in some doubt; see the notes after the results.", "structure": {"cell": {"a": 22.495, "b": 3.821, "c": 15.907, "beta": 135}, "sites": [["Nb", "2a", 0, 0, 0], ["Nb", "4c", 0.0968, 0.9741, 0.3178], ["Nb", "4c", 0.1243, 0.9631, 0.8076], ["Nb", "4c", 0.1833, 0.4779, 0.559], ["Nb", "4c", 0.2209, 0.9673, 0.1242], ["W", "2b", 0, 0.2204, 0.5], ["O", "2a", 0, 0.4793, 0], ["O", "4c", 0.0157, 0.97, 0.7371], ["O", "4c", 0.0498, 0.9763, 0.1672], ["O", "4c", 0.0573, 0.4738, 0.4832], ["O", "4c", 0.0741, 0.9672, 0.6314], ["O", "4c", 0.1111, 0.4737, 0.3633], ["O", "4c", 0.1173, 0.9721, 0.0675], ["O", "4c", 0.1486, 0.4666, 0.8076], ["O", "4c", 0.159, 0.9744, 0.5104], ["O", "4c", 0.1769, 0.9675, 0.9639], ["O", "4c", 0.213, 0.973, 0.3899], ["O", "4c", 0.2214, 0.4705, 0.7057], ["O", "4c", 0.2479, 0.9675, 0.859]], "relaxed_in": "r²SCAN+U (U = 3 eV on W)", "starting_structure": "a guess, made by putting other elements into another crystal's structure, and relaxing or resizing it with learned potentials"}, "values": {"plasma_frequency_eV": 0.56, "rms_fermi_velocity_1e5_m_per_s": 1.04, "resistivity_times_mean_free_path_1e-16_ohm_m2": 218, "lowest_plasma_frequency_eV": 0.39, "highest_plasma_frequency_eV": 0.8, "resistivity_times_mean_free_path_along_best_axis_1e-16_ohm_m2": 125, "resistivity_times_mean_free_path_along_worst_axis_1e-16_ohm_m2": 348, "spin_polarisation_of_current_percent": 28}, "ground_state": {"method": "r²SCAN+U", "program": "dft", "energy_above_hull_meV_per_atom": 0, "magnetic_order": "ferromagnetic"}, "notes_on_the_results": {"notes": ["The plasma frequency is 0.80 eV along b and 0.39 across that direction, with a root mean square of 0.56.", "The resistivity times λ is 125 × 10⁻¹⁶ Ω m² along b, 346 at 7° from the normal to the ab plane and 348 at 7° from a, with a harmonic mean of 218.", "The mean plasma frequency is 0.45 eV for the majority spin and 0.34 eV for the minority spin, which add in squares. In these sums the two spins have 0.14 and 0.02 states per eV and atom, with root-mean-square velocities of 0.88 and 1.91 × 10⁵ m/s. With one relaxation time, the current's spin polarisation is 28%, in favour of the majority spin.", "The remaining notes are on the crystal's structure and ground state.", "The lowest calculated mixture of competing phases rests on the fitted energy of W, with which that metal's compounds are usually off by 0.1 eV for each of its atoms, and seldom by over 0.3. Alloys and other metal-rich compounds of W are left out in r²SCAN+U, and one of them might lower the mixture.", "The ground state's Fermi level lies about 0.2 eV above a gap of about 2.7 eV, with 1 electron between them for every 35 atoms. A functional without exact exchange, or a high symmetry, can spread out a carrier that the real crystal traps.", "The crystal comes out as a metal with its U, which suits insulators: a U favours moments, and an order of charges or orbitals that would open a gap can be missed."]}, "run_times": {"this_property": ["r²SCAN+U single point with band energies, 8 runs (35 atoms, 240 k-points, spin-polarised): from 2.8 min (bands at 60 k-points) to 14 min (bands at 472 k-points) on 16 vCPUs, summing to 52 min.", "BoltzTraP2, band interpolation and Boltzmann transport, 4 runs (35 atoms, 10 bands): from 2 s (60 irreducible k-points) to 6 s (943 irreducible k-points) on 4 vCPUs, summing to 13 s.", "Together these used 14 vCPU-hours."]}}